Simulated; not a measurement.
{"formula": "Sc4Zn2InGa", "space_group": "R-3m", "property": "surface energy and work function", "of": {"face": "(1 0 -1 1)", "termination": "half a plane of In, with Sc at 0.53 Å beneath it as cut"}, "method": {"name": "r²SCAN on a slab", "program": "dft", "known_error": "In our r²SCAN tests, work functions were 0.2 eV too low on average and up to 0.7 (37 faces of 16 crystals), and five elements' mean surface energies within 21% of measurement; compounds' are untested."}, "notes": ["The surface stress is rough: in our test on one face of a metal, it went from 0.8 to 1.9 N/m with the mesh and the thickness.", "The cut leaves half of one plane on each side, and a face that ends in a whole plane can have very different values.", "The cut breaks 15.8 Sc–Zn (2.88 to 2.99 Å), 13.1 Sc–Sc (3.28 to 3.52 Å), 10.5 Sc–In (2.97 to 3.03 Å), 7.9 Zn–In (3.35 Å) and 5.3 Sc–Ga (2.90 Å) bonds per nm², for the two new faces together.", "The slab is bare and stoichiometric. A learned potential (PET-OMat) chose its cut and starting positions, from which r²SCAN relaxed it. A reconstruction may have been missed, and no other thickness was tried."], "values": {"surface_energy_J_per_m2": 1.48, "work_function_eV": 3.54, "tensile_surface_stress_averaged_over_directions_N_per_m": 1.2, "outer_atoms_move_out_from_slab_middle_A": {"In": -0.09}}, "structure": {"cell": {"a": 4.792, "c": 23.459}, "sites": [["Sc", "6c", 0, 0, 0.1293], ["Sc", "6c", 0, 0, 0.3796], ["Zn", "6c", 0, 0, 0.2529], ["In", "3a", 0, 0, 0], ["Ga", "3b", 0, 0, 0.5]], "relaxed_in": "r²SCAN", "starting_structure": "a calculated one from the Alexandria database", "slab": {"atoms": 48, "thickness_A": 12.3, "surface_cell": {"a": 4.79, "b": 15.88, "gamma": 90.0}}}, "ground_state": {"method": "r²SCAN", "program": "dft", "energy_above_hull_meV_per_atom": 12, "magnetic_order": "none"}, "notes_on_the_results": {"notes": ["Another cut of this face gives 1.49 J/m², as the mean of its two sides."]}, "run_times": {"this_property": ["The learned potential PET-OMat, first guess at the structure, which DFT may not use (8 atoms): 11 s on 4 vCPUs (Intel Xeon).", "The learned potential PET-OMat, screening and relaxations of candidate slabs, 3 runs (at most 112 atoms): from 30 s (1 face) to 2.3 min (15 faces) on 16 vCPUs, summing to 3.4 min.", "r²SCAN relaxation in a fixed cell, 6 runs (cell with vacuum): from 22 s (16 atoms, 64 k-points, 4 steps) to 1.7 min (48 atoms, 24 k-points, 5 steps) on 16 vCPUs (Intel Xeon), summing to 7.2 min.", "r²SCAN single point, 11 runs: from 19 s (8 atoms, 1,296 k-points) to 3.0 min (48 atoms, 48 k-points, cell with vacuum) on 16 vCPUs (Intel Xeon), summing to 14 min.", "Together these used 6.7 vCPU-hours.", "These runs were for 6 cuts of its faces together."]}}